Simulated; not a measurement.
{"formula": "BaTaO2N", "space_group": "P4/mmm", "property": "Raman spectrum", "method": {"name": "harmonic modes at Γ, from force constants and Born charges by perturbation theory in r²SCAN", "program": "The DFT code, with our own scripts for the modes and their symmetries", "known_error": "In our tests on 40 insulators, half of 110 measured Raman lines were met within 1.4%, and nine in ten within 7%; none of those crystals had an imaginary mode at Γ."}, "notes": ["The values leave out spin–orbit coupling."], "caution": "Some of these results are doubtful; see the notes after them.", "values": {"lines_allowed_by_symmetry": 0, "strongest_line_cm-1": null, "strongest_line_percent_of_area": null, "strongest_line_efficiency_1e-9_per_cm_per_sr": null, "total_efficiency_1e-9_per_cm_per_sr": null, "lines": [], "optical_modes_by_where_symmetry_allows_them": {"infrared": "3A2u + 4Eu", "neither Raman nor infrared": "B2u"}, "mean_electronic_permittivity": 8.12}, "structure": {"cell": {"a": 4.101, "c": 4.104}, "sites": [["Ba", "1a", 0, 0, 0], ["Ta", "1d", 0.5, 0.5, 0.5], ["O", "2e", 0, 0.5, 0.5], ["N", "1c", 0.5, 0.5, 0]], "relaxed_in": "r²SCAN", "starting_structure": "a calculated one from the Materials Project"}, "ground_state": {"method": "r²SCAN", "program": "dft", "energy_above_hull_meV_per_atom": 76, "magnetic_order": "none"}, "notes_on_the_results": {"notes": ["There is no first-order Raman line. Weaker scattering by pairs of phonons isn't calculated.", "No strongest line or area counts as a value, since the structure is unstable as calculated.", "An imaginary frequency means that in r²SCAN the crystal would distort along that vibration. Moving the atoms along the vibration at 312i cm⁻¹ would lower the space group to P4mm.", "An imaginary mode, A2u at 312i cm⁻¹, isn't Raman-active, and so isn't among the lines.", "Its harmonic spectrum, by frozen waves, has a mode of 311i cm⁻¹ at Γ, so the crystal may distort at 0 K, and all of this is for the undistorted structure.", "The remaining notes are on the crystal's structure and ground state.", "The crystal lies 76 meV per atom above another structure of this formula, one from our own calculations in space group P3_121.", "At its size, the gap in r²SCAN is typically 20 to 40% too narrow, by our tests, and can be under half the real one."]}, "run_times": {"this_property": ["r²SCAN DFPT Γ-point phonons, permittivity and Born charges with their ground state (5 atoms, 588 k-points, 3,211-point k-mesh for the density and further k-points of its own for the field's response): 19 s on 16 vCPUs (AMD EPYC)."]}}